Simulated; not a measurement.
{"formula": "Zn3CoFe8O16", "space_group": "P-4m2", "property": "electronic permittivity and Born charges", "method": {"name": "HSE06 perturbation theory, with the ions held, on the structure from r²SCAN+U (U = 2.3 eV on Co and 2.5 eV on Fe), in its magnetic order", "program": "dft", "known_error": "In our tests of HSE06 on 15 magnetic insulators, beside four in which it gave no value or didn't finish, the electronic permittivity was typically 6% from the measured one, and no crystal's mean error was much over 10%, except in two compounds of Eu, whose values were 20 and 51% too high."}, "notes": ["The indices and the reflectance, at normal incidence, hold well below the gap and above the vibrations, and the polarisability is by Clausius and Mossotti's relation. A single permittivity is a mean over directions, and the single index and the reflectance follow from the mean electronic permittivity. The principal indices are listed lowest first, and the birefringence is their spread.", "Tensors have x along a and y in the plane of a and b, and a Born tensor is that of the atom at its site's listed position, with a row for each direction of the field. An element's sites are numbered in the structure's order.", "The structure's stability wasn't tested in HSE06.", "The remaining notes are on the crystal's structure and ground state.", "In our tests on oxides, the gap in r²SCAN with a U missed measured ones by 0.5 eV on average, and was about as often too wide as too narrow.", "r²SCAN+U can choose the wrong magnetic order, or give one to a crystal that really has none."], "caution": "Some of these results are doubtful; see the notes after them.", "values": {"electronic_permittivity": 4.83, "refractive_index": 2.2, "principal_refractive_indices": [2.195, 2.195, 2.205], "birefringence": 0.011, "reflectance_below_the_gap": 0.14, "electronic_polarisability_Å3_per_formula_unit": 40.4, "electronic_permittivity_tensor": [[4.82, 0, 0], [0, 4.82, 0], [0, 0, 4.86]], "born_charges_e": [{"site": "Zn1", "mean": 2.41, "tensor": [[2.42, 0, 0], [0, 2.42, 0], [0, 0, 2.41]]}, {"site": "Zn2", "mean": 2.42, "tensor": [[2.44, 0, 0], [0, 2.4, 0], [0, 0, 2.43]]}, {"site": "Co", "mean": 2.38}, {"site": "Fe1", "mean": 3.49, "tensor": [[4.16, 0, -0.95], [0, 2.86, 0], [-0.92, 0, 3.45]]}, {"site": "Fe2", "mean": 3.51, "tensor": [[4.16, 0, 0.88], [0, 2.79, 0], [0.89, 0, 3.59]]}, {"site": "O1", "mean": -2.35, "tensor": [[-2.35, 0, 0.01], [0, -2.37, 0], [-0.01, 0, -2.33]]}, {"site": "O2", "mean": -2.34, "tensor": [[-2.31, 0, -0.03], [0, -2.36, 0], [0.02, 0, -2.34]]}, {"site": "O3", "mean": -2.34, "tensor": [[-2.38, 0, 0.02], [0, -2.3, 0], [0.04, 0, -2.36]]}, {"site": "O4", "mean": -2.38, "tensor": [[-2.38, 0, 0.08], [0, -2.33, 0], [0.09, 0, -2.42]]}]}, "structure": {"cell": {"a": 5.973, "c": 8.458}, "sites": [["Zn", "1a", 0, 0, 0], ["Zn", "2g", 0, 0.5, 0.2492], ["Co", "1c", 0.5, 0.5, 0.5], ["Fe", "4j", 0.2502, 0, 0.375], ["Fe", "4k", 0.2499, 0.5, 0.8746], ["O", "4j", 0.2309, 0, 0.6152], ["O", "4j", 0.2695, 0, 0.1349], ["O", "4k", 0.2305, 0.5, 0.6349], ["O", "4k", 0.27, 0.5, 0.1142]], "relaxed_in": "r²SCAN+U (U = 2.3 eV on Co and 2.5 eV on Fe)", "starting_structure": "a calculated one from the Materials Project"}, "ground_state": {"method": "r²SCAN+U", "program": "dft", "energy_above_hull_meV_per_atom": 3, "magnetic_order": "antiferromagnetic"}, "notes_on_the_results": {"notes": ["Where the gap without exact exchange is narrow or closed, as it is here, HSE06's electronic permittivity can be far off."]}, "run_times": {"this_property": ["HSE06 single point (56 atoms, 16 k-points, spin-polarised): 34 min on 16 vCPUs (AMD EPYC).", "HSE06 DFPT permittivity and Born charges with their ground state (56 atoms, 16 k-points, further k-points of its own for the field's response, spin-polarised): 24 min on 32 vCPUs (AMD EPYC).", "Together these used 22 vCPU-hours."]}}